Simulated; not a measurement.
{"material": "amorphous Sn₄₈In₃₂W₂₀ oxide", "family": "amorphous oxide semiconductors", "design": {"base": "Sn", "second": "In", "second_percent": 32, "third": "W", "third_percent": 20, "fourth": null, "fourth_percent": 0}, "nominal_atomic_percent": {"In": 10.53, "O": 67.11, "Sn": 15.79, "W": 6.58}, "method": "One cell of this glass, which learned potentials quenched from the melt and DFT then relaxed. One cell's values scatter about the glass's. Springs kept the hot anions from pairing. So fast a quench leaves more disorder than a real glass has, and the composition may really crystallise or unmix. VASP then calculated the cells in r²SCAN+rVV10 at one k-point, without spin. A cell counts as relaxed if no force is over 0.15 eV/Å. A learned potential proposes how the ions follow a strain or a field, and directions in which it slides are pinned. That can leave one cell's modulus a fifth too high. The moduli are Voigt's averages, an upper bound. Neighbours are counted within 1.32 times the cation's usual distance to its three nearest anions, and their means are over the cations. The mean bond length averages each kind of bond's median. The formation energy is from the elements' crystals and molecules, whose runs had their own cutoff and k-meshes, with no correction. The electrons' responses are plain r²SCAN's. ε∞ is from our DFT code, by perturbation theory on a 3×3×3 mesh, with the cells as VASP had relaxed them. The ions' part of κ is VASP's, with Born charges from a finite field at one k-point. The spectrum is VASP's, of independent electrons on a 3×3×3 mesh, with the empty bands raised by HSE06's shift. Tauc's line is fitted where α is 30,000 to 200,000 per cm, and no gap is given where it ends well below the cells' lowest transitions. The index is at 633 nm, from our DFT code's ε∞, with that spectrum's dispersion.", "check_against_measurements": {"summary": "Against measurements on dense films and bulk glasses of oxides and oxynitrides, this method's mean error, and its root-mean-square error in a change, were: density 1% low and 5% (45 cases); Young's modulus 18% low and 21% (29 cases); index 1% high and 3% (34 cases); dielectric constant κ 3% low and 37% (76 cases); Tauc gap 13% low and 23% (31 cases, and 1 with no value). Over amorphous materials of all sorts, they were 1% high and 2% for 50 bond lengths, and 1% high and 13% for 53 coordination numbers. No formation energy or thermal conductivity was compared. Those cases had ε∞ from VASP's finite field at one k-point, so the index and κ with our DFT code's ε∞ haven't been compared with measurements.", "properties": {"density": {"bar": "met", "least_change_taken_as_resolved": "12%"}, "Young's modulus": {"bar": "missed, with an error in a change of 21% (23% among films), against a bar of 11% and 64% for predicting no change", "least_change_taken_as_resolved": "26%"}, "refractive index": {"bar": "missed, with an error in a change of 4.1% among films, against a bar of 3.5% and 19% for predicting no change", "least_change_taken_as_resolved": "7%"}, "dielectric constant κ": {"bar": "missed, with an error in a change of 37% (45% among films), against a bar of 15% and 90% for predicting no change", "least_change_taken_as_resolved": "57%"}, "mean bond length": {"bar": "missed, with an error in a change of 2.7% among films, against a bar of 2% and 22% for predicting no change", "least_change_taken_as_resolved": "4%"}, "mean coordination number": {"bar": "missed, with an error in a change of 13% (15% among films), against a bar of 10% and 69% for predicting no change", "least_change_taken_as_resolved": "17%"}}}, "atoms_in_the_cell": {"In": 10, "O": 68, "Sn": 16, "W": 7}, "density_g_per_cm3": 6.491, "youngs_modulus_gpa": 105.278, "mean_coordination": 5.727, "mean_bond_length_angstrom": 2.047, "formation_energy_ev_per_atom": -1.877, "static_dielectric_constant": 13.245, "refractive_index": 2.074, "tauc_gap_ev": 3.339, "bulk_modulus_gpa": 92.243, "shear_modulus_gpa": 40.189, "electronic_dielectric_constant": 4.102, "hse06_gap_between_levels_at_gamma_ev": 2.913, "failures": [], "structure_from_the_learned_potential": {"cubic_cell_side_angstrom": 11.161, "positions_angstrom": {"In": [[5.775, 4.723, 10.55], [10.748, 2.899, 2.316], [9.376, 3.775, 5.398], [2.575, 3.037, 11.02], [1.981, 5.322, 8.777], [8.873, 10.164, 3.873], [3.653, 10.741, 5.382], [10.606, 6.455, 7.021], [7.565, 3.795, 2.505], [0.293, 1.202, 5.058]], "O": [[7.747, 8.473, 4.518], [6.354, 1.491, 6.22], [3.94, 0.888, 7.151], [11.158, 6.002, 9.052], [1.557, 6.108, 0.17], [2.244, 4.895, 6.657], [8.628, 6.075, 8.454], [5.95, 5.262, 8.557], [3.221, 3.389, 4.193], [1.597, 3.35, 9.184], [3.107, 7.073, 8.974], [7.228, 0.151, 2.981], [10.491, 7.461, 5.083], [7.503, 1.857, 8.608], [4.595, 8.969, 6.356], [7.805, 11.058, 5.361], [9.098, 10.533, 8.079], [7.29, 8.24, 1.519], [0.937, 8.994, 2.95], [11.096, 3.114, 4.325], [6.287, 4.947, 1.396], [8.77, 5.901, 5.954], [7.436, 3.932, 6.687], [1.994, 10.173, 6.663], [10.654, 10.368, 5.125], [8.709, 6.644, 11.056], [10.575, 4.859, 0.865], [6.455, 6.975, 6.6], [9.573, 9.675, 1.963], [0.572, 10.423, 11.093], [1.398, 1.856, 6.826], [9.541, 0.598, 10.614], [2.736, 8.718, 4.646], [9.047, 4.814, 3.532], [2.161, 0.683, 4.296], [2.826, 8.548, 0.754], [4.916, 8.353, 3.197], [4.164, 2.137, 1.072], [0.105, 9.085, 8.88], [2.3, 0.019, 1.75], [8.149, 2.36, 4.338], [7.806, 4.109, 10.364], [2.867, 9.881, 9.09], [9.836, 1.857, 6.618], [4.628, 10.642, 0.442], [1.631, 2.773, 1.719], [5.957, 2.694, 3.244], [4.672, 3.608, 6.762], [6.817, 1.38, 0.34], [8.944, 2.753, 1.331], [10.693, 4.343, 6.964], [10.967, 7.917, 0.498], [5.038, 2.773, 9.778], [9.045, 9.276, 10.502], [3.773, 6.424, 1.927], [1.318, 7.591, 6.732], [5.479, 0.365, 9.257], [1.284, 6.442, 2.847], [0.305, 0.666, 8.807], [5.432, 6.93, 11.04], [10.047, 3.2, 9.613], [6.667, 6.321, 3.719], [2.901, 1.061, 10.104], [4.736, 0.702, 4.002], [4.312, 5.994, 5.129], [9.673, 7.081, 2.329], [3.574, 4.843, 10.435], [10.627, 0.824, 2.942]], "Sn": [[2.84, 8.035, 2.788], [0.294, 10.562, 1.904], [2.9, 8.516, 7.568], [5.446, 2.028, 7.919], [8.74, 6.741, 4.128], [5.732, 7.784, 4.96], [0.774, 8.848, 5.121], [8.459, 2.206, 10.554], [0.017, 2.715, 8.014], [8.199, 0.824, 7.038], [2.631, 10.375, 11.066], [5.808, 6.836, 1.925], [2.252, 0.514, 8.139], [3.451, 6.805, 11.035], [9.574, 5.142, 10.035], [3.092, 1.685, 2.829]], "W": [[6.627, 1.283, 4.205], [3.602, 4.434, 5.608], [5.186, 1.033, 10.897], [10.289, 10.412, 9.447], [8.93, 8.212, 0.792], [0.238, 6.411, 1.399], [7.251, 5.558, 7.384]]}}, "structure_relaxed_by_dft": {"cubic_cell_side_angstrom": 11.152, "positions_angstrom": {"In": [[5.76, 4.705, 10.552], [10.743, 2.914, 2.312], [9.388, 3.773, 5.385], [2.578, 3.027, 11.016], [1.962, 5.324, 8.783], [8.863, 10.164, 3.872], [3.651, 10.737, 5.361], [10.605, 6.458, 7.029], [7.553, 3.796, 2.504], [0.301, 1.213, 5.046]], "O": [[7.728, 8.478, 4.527], [6.341, 1.492, 6.201], [3.941, 0.906, 7.144], [11.134, 5.996, 9.067], [1.554, 6.107, 0.18], [2.246, 4.882, 6.661], [8.596, 6.046, 8.47], [5.943, 5.182, 8.546], [3.199, 3.374, 4.18], [1.591, 3.35, 9.188], [3.108, 7.069, 8.963], [7.221, 0.148, 2.983], [10.49, 7.458, 5.063], [7.495, 1.896, 8.592], [4.598, 8.964, 6.355], [7.813, 11.049, 5.377], [9.076, 10.567, 8.112], [7.281, 8.231, 1.522], [0.953, 9.022, 2.947], [11.104, 3.131, 4.321], [6.258, 4.934, 1.406], [8.77, 5.93, 5.98], [7.461, 3.916, 6.632], [1.996, 10.172, 6.65], [10.647, 10.368, 5.116], [8.701, 6.625, 11.081], [10.567, 4.839, 0.884], [6.409, 6.923, 6.583], [9.573, 9.672, 1.955], [0.57, 10.392, 11.068], [1.408, 1.866, 6.814], [9.567, 0.598, 10.655], [2.731, 8.676, 4.653], [9.035, 4.819, 3.538], [2.159, 0.667, 4.277], [2.814, 8.541, 0.756], [4.908, 8.371, 3.187], [4.174, 2.136, 1.07], [0.1, 9.072, 8.848], [2.291, 0.043, 1.723], [8.181, 2.335, 4.315], [7.79, 4.088, 10.386], [2.871, 9.87, 9.074], [9.837, 1.864, 6.615], [4.625, 10.612, 0.432], [1.638, 2.778, 1.724], [5.951, 2.734, 3.308], [4.699, 3.615, 6.71], [6.806, 1.367, 0.338], [8.931, 2.746, 1.34], [10.702, 4.351, 6.954], [10.959, 7.913, 0.499], [4.997, 2.757, 9.769], [9.041, 9.261, 10.486], [3.775, 6.415, 1.933], [1.31, 7.589, 6.734], [5.5, 0.362, 9.232], [1.295, 6.446, 2.856], [0.311, 0.671, 8.804], [5.425, 6.931, 11.022], [10.029, 3.187, 9.598], [6.658, 6.321, 3.715], [2.904, 1.055, 10.099], [4.738, 0.693, 3.973], [4.281, 6.004, 5.071], [9.677, 7.08, 2.346], [3.566, 4.837, 10.439], [10.624, 0.844, 2.932]], "Sn": [[2.833, 8.018, 2.786], [0.297, 10.576, 1.891], [2.896, 8.513, 7.564], [5.445, 2.038, 7.909], [8.729, 6.743, 4.139], [5.722, 7.783, 4.948], [0.769, 8.846, 5.107], [8.458, 2.189, 10.565], [0.027, 2.718, 8.008], [8.2, 0.843, 7.041], [2.625, 10.359, 11.045], [5.804, 6.831, 1.919], [2.251, 0.519, 8.125], [3.442, 6.802, 11.028], [9.55, 5.124, 10.046], [3.105, 1.685, 2.823]], "W": [[6.631, 1.29, 4.219], [3.591, 4.437, 5.582], [5.171, 1.019, 10.878], [10.296, 10.405, 9.46], [8.932, 8.213, 0.805], [0.228, 6.404, 1.412], [7.239, 5.524, 7.369]]}}, "run_times": ["r²SCAN response to a field in our DFT code, 4 runs (101 to 102 atoms): 31 to 38 s each on one H100."]}